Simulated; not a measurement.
{"formula": "K3ErV2O8", "space_group": "P-3m1", "property": "elastic stiffness", "method": {"name": "r²SCAN, from the stresses under strains of about 1% with the atoms relaxed, at 0 K", "program": "our DFT code", "known_error": "In our tests of r²SCAN on semiconductors and insulators without moments, the bulk modulus was typically 6% from the measured one (167 crystals), and the shear modulus 4%, mostly too high (57)."}, "notes": ["The constants are the independent ones, in Voigt's notation, with x along a and y in the plane of a and b.", "The first three moduli are a polycrystal's, as Hill's means of Reuss's and Voigt's bounds, and they give the sound speeds and the Debye temperature. The hydrostatic bulk modulus is a single crystal's, in the limit of zero pressure. The minimum conductivity is Cahill's estimate of what vibrations alone would carry in the same solid fully disordered, at high temperature, and isn't the crystal's.", "An elastically stable crystal can still have unstable vibrations.", "With 4f held in the core, any softening from those electrons' order or their response to a strain is left out. In our tests on 19 such crystals of trivalent lanthanides, eight of them elements, the bulk modulus was typically 4% from the measured one.", "The remaining notes are on the crystal's structure and ground state.", "Er is calculated as trivalent, with its 4f electrons held in the core, so their moment and levels are left out. Its PAW file is pslibrary's, regenerated with an added f projector that was set by agreement with VASP.", "The gap in r²SCAN is usually too narrow, but the 4f levels that are left out, above all Pr's and Tb's, can really lie inside a wide gap, and make the real one narrower still."], "caution": "Some of these results are doubtful; see the notes after them.", "values": {"bulk_modulus_GPa": 50.8, "shear_modulus_GPa": 27.8, "young_modulus_GPa": 70.5, "poisson_ratio": 0.27, "elastically_stable": true, "elastic_constants_GPa": {"C11": 123, "C12": 32.6, "C13": 19.4, "C33": 81.5, "C44": 15.2, "C14": -6.4}, "density_g_per_cm3": 3.79, "hydrostatic_bulk_modulus_GPa": 49.4, "bulk_modulus_bounds_GPa": [49.4, 52.2], "shear_modulus_bounds_GPa": [23.5, 32.1], "universal_anisotropy_index": 1.9, "bulk_over_shear_modulus": 1.83, "young_moduli_along_x_y_z_GPa": [107, 107, 76.7], "linear_compressibilities_along_x_y_z_per_TPa": [5.22, 5.22, 9.79], "longitudinal_sound_speed_km_per_s": 4.81, "transverse_sound_speed_km_per_s": 2.71, "mean_sound_speed_km_per_s": 3.01, "debye_temperature_K": 355, "minimum_lattice_thermal_conductivity_W_per_m_K": 0.89}, "structure": {"cell": {"a": 5.888, "c": 7.501}, "sites": [["K", "1a", 0, 0, 0], ["K", "2d", "1/3", "2/3", 0.3181], ["Er", "1b", 0, 0, 0.5], ["V", "2d", "1/3", "2/3", 0.759], ["O", "2d", "1/3", "2/3", 0.9782], ["O", "6i", 0.1743, 0.8257, 0.6769]], "relaxed_in": "r²SCAN", "starting_structure": "a calculated one from the Open Quantum Materials Database"}, "ground_state": {"method": "r²SCAN", "program": "our DFT code", "energy_above_hull_meV_per_atom": 0, "magnetic_order_without_4f_moments": "none"}, "notes_on_the_results": {"notes": ["The crystal is so anisotropic that its polycrystal's shear modulus, and what follows from that, is only a rough guide."]}, "run_times": {"this_property": ["Our DFT code, r²SCAN relaxation in a fixed cell for the elastic constants, 5 runs (14 atoms, 100 k-points): from 10 s (1 step) to 18 s (7 steps) on 16 vCPUs (AMD EPYC), summing to 77 s."]}}